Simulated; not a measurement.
{"formula": "SbI3", "space_group": "R-3", "property": "point defect", "of": {"defect": "I vacancy"}, "method": {"name": "HSE06 supercell at one k-point, with the atoms held where r²SCAN+rVV10 left them after a search in PBEsol, and corrected for its size", "program": "VASP 6.6.1, with our DFT code for the band gap and the permittivities, and pydefect 0.10.1 for the correction", "known_error": "Seven anion vacancies' levels were 0.5 eV from measured ones on average."}, "notes": ["Charges from +1 to −3 were calculated, in a supercell of 48 atoms whose images lie 13.3 Å apart. There, at one mean-value k-point, away from Γ, VASP relaxed 14 defect structures with PBEsol, and then, with r²SCAN+rVV10, the best at each charge that the defect held. A relaxation stops, often at its first step in the second functional, once it is predicted to gain under 4 meV more in the first or 8 meV in the second, and that gain is counted. One that runs out of steps may have up to 50 meV left. The size correction (after Kumagai and Oba) uses a static permittivity of 7 to 22 by axis.", "Only the nearest neighbours are listed, so longer bonds may be left out.", "The remaining notes are on the crystal's structure and ground state.", "The gap of a halide in r²SCAN+rVV10 is typically 25 to 35% too narrow, by our tests.", "With spin–orbit coupling a gap in r²SCAN+rVV10 is usually too narrow, so it needn't be nearer the real one than the gap without."], "caution": "Some of these results are doubtful; see the notes after them.", "structure": {"cell": {"a": 7.424, "c": 20.703}, "sites": [["Sb", "6c", 0, 0, 0.1683], ["I", "18f", 0.0058, 0.3366, 0.919]], "relaxed_in": "r²SCAN+rVV10", "starting_structure": "a measured one from the Crystallography Open Database"}, "values": {"host_band_gap_eV": 2.61, "stable_charges": null, "transition_levels": [{"charges": "+1/-1", "above_valence_band_eV": null, "below_conduction_band_eV": null}]}, "ground_state": {"method": "r²SCAN+rVV10", "program": "our DFT code", "energy_above_hull_meV_per_atom": 0, "magnetic_order": "none"}, "notes_on_the_results": {"notes": ["VASP then ran HSE06 on four of the defect's structures and on the perfect cell, with the atoms held. Those are the states that were stable in r²SCAN or might become so, and the hybrid hasn't tested any other charge. The valence-band top is the perfect cell's highest level, moved by r²SCAN's step from its k-point to the true top, and the gap of 2.6 eV is HSE06's by our DFT code. These values leave out spin–orbit coupling, which narrows the ground state's gap by 0.41 eV.", "The study in r²SCAN has these doubts. A charge more negative than −1 would be unusual for this defect, and isn't counted. There is only a bound on the energy at a charge of 0, so the levels on either side aren't settled, and nor is the energy in mid-gap. Whether a charge more negative than −1 is stable isn't known, since that turns on an energy that this method can't give. The hybrid ran only on its structures, so a level beside a charge of −2 isn't settled here either.", "As the Fermi level rises through the gap, the defect's charge seems to go from +1 to −1, then −3. (+1/−1) isn't settled: at a charge of 0, the search for a trapped hole found only one that has at most a quarter of its orbital on any one atom, and whose depth this method can't give. Such a carrier can still be a small polaron that one atom shares with its neighbours. By r²SCAN or r²SCAN+rVV10, with the self-interaction taken out, most that we examined had over two thirds of their orbital on seven atoms. Whatever that state's energy, the charges +1 and −1 cross 1.32 eV above the valence-band top and 1.29 eV below the conduction-band bottom, so the acceptor level is at least that deep. The charge of +1 may not be stable at all, since the state at a charge of 0 may lie lower. (−1/−3) isn't settled, and came out 2.07 eV above the valence-band top and 0.54 eV below the conduction-band bottom. It takes more than one electron at once, but there the charge −2 lies 0.00 eV higher, so near that a negative U isn't shown.", "Counting from the valence-band top, the study from r²SCAN+rVV10's energies, in the same gap, has (+1/−1) unsettled at 1.23 eV; (−1/−2) at 2.03 eV; (−2/−3) at 2.06 eV. Not all of that study's levels are settled.", "At a charge of +1, its 2 nearest Sb (at first 3.00 to 3.07 Å away) move about 0.15 Å outwards. At a charge of −1, its 2 nearest Sb (at first 3.00 to 3.07 Å away) move about 0.35 Å inwards. At a charge of −3, one Sb atom nearby moves 2.1 Å towards the site, and then has 1 I at 2.79 Å and 1 Sb at 2.82 Å.", "At a charge of −3 the defect has more electrons than its kind usually holds. The extra electrons may be trapped on the host's atoms beside it, and no run shows whether they would be lower if trapped far away.", "HSE06 often makes so wide a gap too narrow, by a few tenths of an eV or, in the widest, by over 2 eV, so levels may lie further from one edge or both than is given, and one just inside the true gap may be missed."]}, "run_times": {"this_property": ["Our DFT code, r²SCAN single point, 2 runs (8 atoms): 9 s (3×3×3 k-mesh) and 13 s (5×5×5 k-mesh) on 4 vCPUs (AMD EPYC).", "Our DFT code, r²SCAN single point with band energies, 3 runs (8 atoms, 3×3×3 k-mesh): from 11 s (bands at 15 k-points) to 17 s (bands at 51 k-points) on 4 vCPUs (AMD EPYC), summing to 43 s.", "Our DFT code, HSE06 single point with band energies (8 atoms, 3×3×3 k-mesh, bands at 6 k-points): 50 s on 16 vCPUs (AMD EPYC).", "Our DFT code, r²SCAN single point with band energies (8 atoms, 4×4×4 k-mesh, bands at 4 k-points): 12 s on 4 vCPUs (AMD EPYC).", "Our DFT code, r²SCAN DFPT Γ-point phonons, permittivity and Born charges with their ground state (8 atoms, 4×4×4 k-mesh, further k-points of its own for the field's response): 23 s on 16 vCPUs (AMD EPYC).", "pydefect, finite-size charge corrections, 24 runs: 2 to 3 s each on 4 vCPUs, summing to 56 s.", "Its runs, timed or not, include those on the perfect crystal, and the semilocal search for the defect's structures."]}}